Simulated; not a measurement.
{"formula": "MoB3", "space_group": "R-3m", "property": "optical response and colour of a metal", "method": {"name": "r²SCAN", "program": "dft", "known_error": "In our tests on 21 metals, its reflectance near 633 nm missed the measured one by 4 percentage points in the median, but by 19 to 28 in copper, TiN and AuAl₂, and in an earlier test by 38 in VN."}, "notes": ["The spectrum is that of independent particles, without local fields or spin–orbit coupling. The free electrons' damping isn't calculated, but taken as 0.1 eV. The transitions between bands are smeared by 0.1 eV, and their lifetimes, which would smooth peaks and dips, are left out.", "A reflectance is a flat surface's at normal incidence, and the colour is that of its mirror reflection in daylight. They and ε are means over polarisations. The film is free-standing and has that mean ε, and the sunlight is AM1.5G. The sphere is far smaller than the wavelength, and a value for a range is a mean over photon energy.", "The lowest plasmon is taken as the first energy at which ε₁ rises through zero with an ε₂ under 2, or under 5 if that zero is sharp."], "values": {"unscreened_plasma_energy_of_free_electrons_eV": 3.01, "least_unscreened_plasma_energy_over_polarisations_eV": 2.96, "polarisation_of_plasmon_and_onset": "none, as they are those of the mean ε", "lowest_plasmon_eV": null, "interband_onset_eV": null, "reflectance_percent": {"450 nm": 52, "550 nm": 44, "633 nm": 43, "650 nm": 43}, "permittivity_at_633_nm": {"ε1": 13, "ε2": 15}, "interband_ε2": {"0.5 eV": 19, "0.75 eV": 15, "1 eV": 14, "1.25 eV": 16, "1.5 eV": 17, "2 eV": 14, "3 eV": 23, "5 eV": 9.3}, "colour_CIELAB": {"L*": 73, "a*": 1, "b*": -7, "C*": 7}, "sunlight_absorbed_by_an_opaque_piece_percent": 53, "daylight_through_a_10_nm_film_percent": 26, "width_of_hyperbolic_range_eV": 0.0, "absorption_of_a_small_sphere_in_water_um2_per_um3": {"400 to 700 nm": 7.5, "700 to 1350 nm": 4.5}, "mean_interband_ε2_from_800_to_2500_nm": 16}, "structure": {"cell": {"a": 5.205, "c": 9.353}, "sites": [["Mo", "6c", 0, 0, 0.1647], ["B", "18f", 0.3349, 0, 0]], "relaxed_in": "r²SCAN", "starting_structure": "a calculated one from the Materials Project"}, "ground_state": {"method": "r²SCAN", "program": "dft", "energy_above_hull_meV_per_atom": 2, "magnetic_order": "none"}, "notes_on_the_results": {"notes": ["The free electrons' plasma energy is 3.01 eV (3.0 across c and 3.1 along c). The mean ε₁ first rises through zero at 0.68 eV, but with an ε₂ of 19 that is too damped to count as a plasmon. The mean ε has no plasmon up to 24 eV.", "Up to 8 eV, the mean ε₂ of the transitions between bands has a local peak of 24 at 2.8 eV. It is already over 1 at 0.3 eV, the lowest energy that is looked at, so no onset is given.", "At 633 nm, depending on the polarisation, it reflects 40% across c and 50% along c, a contrast of 10 points.", "The absorption of a small sphere of it in water has no strong, clear peak between 0.5 and 5 eV, but rises to 45 μm² per μm³ by 5 eV. The sphere's plasmon needs ε₁ near −3.5 and a small ε₂.", "From 4.29 eV to 6.28 eV, ε₁ is negative for one polarisation and positive for another, and that is the widest of several such stretches. But to count as hyperbolic it has to be larger in size than ε₂ in both, and no such range is 0.05 eV wide. Within that stretch it comes nearest at 5.02 eV, where ε is 2.4 + 8.2i across c and −3.3 + 11i along c."]}, "run_times": {"this_property": ["r²SCAN single point with independent-particle optics (8 atoms, 10×10×10 k-mesh, 37 empty bands): 5.9 min on 4 vCPUs (AMD EPYC)."]}}